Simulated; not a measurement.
{"formula": "Fe3Al2Si4", "space_group": "Cmcm", "property": "relaxed structure and ground state", "method": {"name": "r²SCAN", "program": "ABINIT 10.8.3", "in_general": "The crystal is relaxed with density functional theory in ABINIT, a plane-wave PAW code, using r²SCAN, a meta-GGA functional, with spin. DFT starts from a learned potential's guess (PET-MAD or PET-OMat) where that lies near the starting structure, and from the starting structure too where the guess goes far. A few collinear magnetic orders are tried wherever a moment survives, and the relaxation keeps the starting symmetry unless such an order lowers it. All this is at 0 K, for perfectly ordered crystals, without zero-point energy, spin–orbit coupling, a Hubbard U or long-range dispersion forces. ABINIT's PAW files are the JTH set, which was made with PBE.", "caveats": ["r²SCAN puts the magnetic metals Cr, Fe and Co too low in energy beside many of their compounds, so one that has been made can seem unstable, most of all where that element is among its competing phases. In our tests, the formation energies of CoSb, Co₂P, Zr₂Co, HfCo₂, FeGe, FeSi and Cr₃Si lay about 0.1 to 0.2 eV per atom above measured ones, but those of Pt's alloys with Cr or Fe (CrPt₃, FePt, FePt₃ and Fe₃Pt) lay about as far below."]}, "notes": ["r²SCAN puts the magnetic metals Cr, Fe and Co too low in energy beside many of their compounds, so one that has been made can seem unstable, most of all where that element is among its competing phases. In our tests, the formation energies of CoSb, Co₂P, Zr₂Co, HfCo₂, FeGe, FeSi and Cr₃Si lay about 0.1 to 0.2 eV per atom above measured ones, but those of Pt's alloys with Cr or Fe (CrPt₃, FePt, FePt₃ and Fe₃Pt) lay about as far below."], "values": {"volume_Å3_per_atom": 12.16, "density_g_per_cm3": 5.06, "formation_energy_eV_per_atom": -0.252, "band_gap_eV": 0.0, "magnetic_order": "none"}, "structure": {"cell": {"a": 3.622, "b": 12.118, "c": 9.974}, "sites": [["Fe", "4c", 0, 0.1471, 0.25], ["Fe", "8f", 0, 0.3499, 0.1259], ["Al", "8f", 0, 0.4426, 0.6096], ["Si", "4c", 0, 0.7587, 0.25], ["Si", "4c", 0, 0.9539, 0.25], ["Si", "8f", 0, 0.1809, 0.0134]], "relaxed_in": "r²SCAN", "starting_structure": "a measured one from the Crystallography Open Database", "before_relaxation": {"space_group": "Cmcm", "cell": {"a": 3.669, "b": 12.385, "c": 10.147}, "sites": [["Fe", "4c", 0, 0.1472, 0.25], ["Fe", "8f", 0, 0.351, 0.1254], ["Al", "8f", 0, 0.4425, 0.6086], ["Si", "4c", 0, 0.7604, 0.25], ["Si", "4c", 0, 0.9552, 0.25], ["Si", "8f", 0, 0.1809, 0.015]]}}, "measured": ["Measured at 293 K: a = 3.669 Å, b = 12.385 Å and c = 10.147 Å (Yanson et al., Acta Crystallographica C, 1996; COD 2005762). The relaxed volume is 5.1% smaller. In the measured cell, the relaxed fractional coordinates put every atom within 0.03 Å of its measured place."], "notes_on_the_results": {"notes": ["Relaxed Fe₃Al₂Si₄: space group Cmcm, 18 atoms in the primitive cell, 12.16 Å³ per atom, 5.06 g/cm³", "Neighbours: Fe1 has 5 Si (2 at 2.26, 1 at 2.34 and 2 at 2.39 Å), 4 Al at 2.53 Å and 2 Fe at 2.75 Å. Fe2 has 7 Si at 2.31 to 2.53 Å, 2 Fe at 2.48 and 2.75 Å and 2 Al at 2.52 and 2.60 Å. Al has 4 Fe (1 at 2.52, 2 at 2.53 and 1 at 2.60 Å), 5 Si (2 at 2.54, 2 at 2.61 and 1 at 2.81 Å) and 2 Al at 2.59 and 2.80 Å. Si1 has 6 Fe (2 at 2.26 and 4 at 2.46 Å), 3 Si (1 at 2.37 and 2 at 2.73 Å) and 2 Al at 2.81 Å. Si2 has 5 Fe (1 at 2.34 and 4 at 2.53 Å), 1 Si at 2.37 Å and 4 Al at 2.61 Å. Si3 has 4 Fe (2 at 2.31, 1 at 2.34 and 1 at 2.39 Å), 3 Si (2 at 2.48 and 1 at 2.73 Å) and 2 Al at 2.54 Å.", "Formation energy: −0.252 eV per atom, from ferromagnetic bcc Fe (space group Im-3m), fcc Al (space group Fm-3m) and Si (space group Fd-3m).", "Magnetism: no moments. No lower state came from starting with parallel or opposed spins.", "Band gap (r²SCAN): none, so it is a metal. Its electrons could fill whole bands, but these overlap the next by at least 1.61 eV. The density of states at the Fermi level, averaged over about 0.1 eV, is 0.17 per eV per atom."]}, "run_times": {"this_calculation": ["ABINIT, r²SCAN single point, 17 runs: from 7.0 min (18 atoms, 108 k-points, light settings) to 2.7 h (18 atoms, 96 k-points, spin-polarised, light settings) on 16 vCPUs, summing to 15 h.", "The learned potential PET-OMat, finite-difference Hessian to precondition DFT's relaxation, 3 runs (18 atoms): 8 to 10 s each on 4 vCPUs, summing to 27 s.", "ABINIT, r²SCAN relaxation, 3 runs (18 atoms, 96 k-points): from 42 min (4 steps) to 4.9 h (spin-polarised, 7 steps) on 16 vCPUs (AMD EPYC), summing to 7.3 h.", "ABINIT, r²SCAN single point, unfinished, 3 runs (36 atoms, 72 k-points, spin-polarised, light settings): 8.0 h each on 16 vCPUs, summing to 24 h.", "ABINIT, r²SCAN single point with band energies (18 atoms, 192 k-points, bands at 131 k-points): 33 min on 16 vCPUs (AMD EPYC).", "Together these used 742 vCPU-hours."]}}